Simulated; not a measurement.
{"material": "ErPt₂ on AlN(000-1)", "family": "contacts to nitride semiconductors", "design": {"semiconductor": "AlN", "face": "(000-1)", "contact": "ErPt2"}, "name": "ErPt₂ on AlN(000-1)", "semiconductor": "AlN", "semiconductor_face": "(000-1)", "contact": "ErPt2", "contact_structure": "relaxed from COD 1524291", "contact_space_group": "Fd-3m", "spin": "none, so any magnetic order is left out", "terminating_element": null, "segregated_element": null, "method": "Periodic cells of alternating semiconductor and contact, each with two interfaces and its own orientation of the contact, which takes the strain. The learned potential PET-MAD chose each cell's endings and arrangement. Our DFT code then relaxed all but the semiconductor's middle in r²SCAN (PAW, 480 eV). A barrier joins r²SCAN's Fermi level to the bulk's HSE06 band edges through the electrostatic potential in that middle, with spin–orbit coupling in the valence edge. It is the named face's, and the interface energy is the mean of that face's and the opposite one's. The interface energy is against the bulk semiconductor and the strained contact, whose strain energy is the learned potential's, at the chemical potentials given, which are in the middle of any range that is left free, and against the pure element for any added atoms. That with no reservoir has each cell at the potentials that favour it least, of those that the two crystals allow. A relaxation has settled once its forces are under 0.12 eV/Å and the next step promises under 0.03 eV, or once they are under 0.35 eV/Å and two steps have gained under 0.03 eV.", "check_against_measurements": {"summary": "This method failed its comparison with measurements on such contacts. Against published electron barriers of 13 contacts on GaN and AlN, it was 1.16 eV off (root mean square), though studies of n-type and p-type layers differ by more than that among themselves. Within one study, the difference between two contacts was 1.00 eV off, which is worse than the 0.42 eV of predicting none. AlGaN₂, BN, most compounds and interface energies are unchecked. That comparison came before the search was made to favour stoichiometric faces, and a rerun of most of its cases was still worse than predicting none. The calculated gaps of GaN and AlN are 3.15 and 5.61 eV, against a measured 3.43 (Liu et al., MRS Proceedings) and 6.02 (Physical Review B 82, 075208, 2010). So these values are this method's, and aren't known to be a real contact's.", "properties": {}}, "known_limit": "Where our DFT code holds a lanthanide's 4f shell in the core, it uses pslibrary's PAW files with an added f projector. That projector was set by agreement with VASP, so a repeat in VASP isn't wholly independent.", "notes": ["with one cell, the barrier is that of the arrangement found, and another search could give a different one", "on this polar face the barrier is rough, as the potential's slope in the semiconductor's middle is followed in a straight line to the face", "the 4f electrons of Er are held in the core, as for a trivalent atom", "every interface is clean and at 0 K; the search lets the outer 3 to 4 Å of each crystal mix, which for a reactive metal can take up most or all of the contact, as that may be only 11 Å thick", "the search is short and can miss the lowest arrangement, and the barriers have no image lowering or band bending", "the k-mesh is shifted to leave out the zone's centre, so states at a band's very edge aren't sampled; a negative barrier means that the Fermi level lies in the band, and its size is rough", "VASP supplied the band edges' small steps from the k-mesh to the true extrema, and the spin–orbit shift", "the learned potential was given Y in place of Er", "in choosing the cells, any more or less N than a stoichiometric face has was priced at whichever end of the semiconductor's range of chemical potentials favours it least", "the search could add or remove outer atoms, so the element that meets the contact needn't be the one that usually ends this face"], "electron_barrier_eV": 1.86, "hole_barrier_eV": 3.75, "hse06_band_gap_eV": 5.61, "interface_energy_J_per_m2": 1.58, "interface_energy_with_no_reservoir_J_per_m2": 1.87, "values_are": "means over the cells", "cells_without_a_result": 0, "barrier_standard_error_eV": 0.27, "barrier_standard_error_is": "from the 0.27 eV by which such a contact's cells usually scatter", "chemical_potentials_against_the_elements_eV": {"Al": -1.63, "N": -1.63, "Er": -1.82, "Pt": -0.91}, "cells": [{"contact_face": "(111)", "contact_strains_percent": [0.1, 0.1], "area_angstrom2": 25.1, "formula": "Al27Er6N27Pt11", "electron_barrier_eV": 1.86, "hole_barrier_eV": 3.75, "interface_energy_J_per_m2": 1.58, "rough_electron_barrier_at_the_opposite_face_eV": 3.27, "k_mesh": [6, 6, 1], "largest_force_eV_per_angstrom": 0.155, "relaxation_settled": true, "thickest_mixed_layer_angstrom": 0.0, "contact_atoms": 17, "contact_atoms_over_3.6_angstrom_from_the_semiconductors": 12, "structure_from_the_learned_potential": {"lattice_angstrom": [[4.659, 2.69, 0.0], [-4.659, 2.69, 0.0], [-0.794, 0.9, 35.689]], "species": ["Er", "Pt", "Er", "Pt", "Pt", "Pt", "Al", "Al", "Al", "N", "N", "N", "Al", "Al", "Al", "N", "N", "N", "Al", "Al", "Al", "N", "N", "N", "Al", "Al", "Al", "N", "N", "N", "Al", "Al", "Al", "N", "N", "N", "Al", "Al", "Al", "N", "N", "N", "Al", "Al", "Al", "N", "N", "N", "Al", "Al", "Al", "N", "N", "N", "Al", "Al", "Al", "N", "N", "N", "Er", "Er", "Pt", "Pt", "Pt", "Er", "Pt", "Er", "Pt", "Pt", "Pt"], "cartesian_positions_angstrom": [[0.815, 0.936, -15.314], [-0.798, 3.498, -14.834], [2.4, 3.629, -13.844], [0.081, 4.984, -12.742], [-2.272, 3.636, -12.582], [0.115, 2.285, -12.56], [1.518, 2.634, -10.306], [-1.529, 2.715, -10.28], [0.026, 0.027, -10.268], [3.078, 3.584, -9.751], [0.015, 3.598, -9.657], [-3.088, 3.576, -9.617], [3.097, 3.586, -7.78], [0.004, 3.588, -7.742], [-3.101, 3.586, -7.721], [-0.011, 0.005, -7.182], [-1.546, 2.679, -7.177], [1.558, 2.696, -7.172], [-1.549, 2.685, -5.266], [-0.005, 0.002, -5.268], [1.556, 2.693, -5.264], [1.553, 0.895, -4.69], [-1.553, 0.896, -4.679], [0.0, 3.587, -4.686], [1.553, 0.897, -2.781], [-1.553, 0.897, -2.781], [0.0, 3.586, -2.781], [-1.553, 2.69, -2.193], [0.0, 0.0, -2.193], [1.553, 2.69, -2.193], [-1.553, 2.69, -0.294], [0.0, 0.0, -0.294], [1.553, 2.69, -0.294], [1.553, 0.897, 0.294], [-1.553, 0.897, 0.294], [0.0, 3.586, 0.294], [1.553, 0.897, 2.193], [-1.553, 0.897, 2.193], [0.0, 3.586, 2.193], [-1.553, 2.69, 2.781], [0.0, 0.0, 2.781], [1.553, 2.69, 2.781], [-1.551, 2.69, 4.669], [0.001, 0.001, 4.669], [1.554, 2.69, 4.669], [1.554, 0.895, 5.285], [-1.554, 0.896, 5.285], [0.001, 3.588, 5.285], [3.1, 3.586, 7.162], [0.002, 3.592, 7.162], [-3.103, 3.582, 7.162], [1.546, 2.681, 7.789], [-0.003, 0.011, 7.789], [-1.541, 2.687, 7.789], [-1.489, 2.7, 9.657], [1.532, 2.629, 9.657], [-0.04, 0.05, 9.657], [3.053, 3.564, 10.357], [0.007, 3.644, 10.355], [-3.059, 3.551, 10.358], [1.553, 4.478, 11.893], [-1.553, 4.476, 12.585], [0.608, 0.385, 14.241], [0.888, 3.007, 14.209], [-1.527, 1.947, 14.242], [3.094, 1.793, 15.933], [-3.141, 1.741, 16.447], [-0.007, 1.801, 17.101], [-2.32, 3.186, 18.576], [2.336, 3.195, 18.726], [0.015, 4.533, 18.705]]}, "structure_relaxed_in_r2scan": {"lattice_angstrom": [[4.659, 2.69, 0.0], [-4.659, 2.69, 0.0], [-0.636, 0.762, 35.508]], "species": ["Er", "Pt", "Er", "Pt", "Pt", "Pt", "Al", "Al", "Al", "N", "N", "N", "Al", "Al", "Al", "N", "N", "N", "Al", "Al", "Al", "N", "N", "N", "Al", "Al", "Al", "N", "N", "N", "Al", "Al", "Al", "N", "N", "N", "Al", "Al", "Al", "N", "N", "N", "Al", "Al", "Al", "N", "N", "N", "Al", "Al", "Al", "N", "N", "N", "Al", "Al", "Al", "N", "N", "N", "Er", "Er", "Pt", "Pt", "Pt", "Er", "Pt", "Er", "Pt", "Pt", "Pt"], "cartesian_positions_angstrom": [[0.7, 1.042, -15.308], [-0.948, 3.543, -14.78], [2.312, 3.698, -13.82], [-0.01, 5.052, -12.759], [-2.374, 3.7, -12.533], [0.021, 2.346, -12.574], [1.526, 2.624, -10.334], [-1.52, 2.706, -10.311], [0.029, 0.015, -10.284], [3.086, 3.576, -9.736], [0.022, 3.593, -9.656], [-3.088, 3.564, -9.613], [3.103, 3.58, -7.805], [0.013, 3.581, -7.767], [-3.093, 3.578, -7.742], [-0.005, -0.002, -7.172], [-1.538, 2.674, -7.167], [1.565, 2.688, -7.163], [-1.546, 2.681, -5.276], [-0.002, -0.002, -5.278], [1.56, 2.69, -5.274], [1.557, 0.893, -4.678], [-1.549, 0.893, -4.668], [0.003, 3.585, -4.674], [1.553, 0.897, -2.781], [-1.553, 0.897, -2.781], [0.0, 3.586, -2.781], [-1.553, 2.69, -2.193], [0.0, 0.0, -2.193], [1.553, 2.69, -2.193], [-1.553, 2.69, -0.294], [0.0, 0.0, -0.294], [1.553, 2.69, -0.294], [1.553, 0.897, 0.294], [-1.553, 0.897, 0.294], [0.0, 3.586, 0.294], [1.553, 0.897, 2.193], [-1.553, 0.897, 2.193], [0.0, 3.586, 2.193], [-1.553, 2.69, 2.781], [0.0, 0.0, 2.781], [1.553, 2.69, 2.781], [-1.552, 2.691, 4.679], [-0.0, 0.002, 4.679], [1.553, 2.691, 4.679], [1.554, 0.897, 5.274], [-1.555, 0.898, 5.274], [0.001, 3.59, 5.274], [3.1, 3.59, 7.172], [0.004, 3.595, 7.173], [-3.103, 3.584, 7.172], [1.547, 2.684, 7.762], [-0.004, 0.014, 7.762], [-1.541, 2.692, 7.762], [-1.491, 2.708, 9.658], [1.534, 2.634, 9.659], [-0.041, 0.05, 9.658], [3.049, 3.578, 10.299], [0.018, 3.647, 10.296], [-3.065, 3.548, 10.299], [1.558, 4.486, 11.884], [-1.548, 4.481, 12.672], [0.589, 0.363, 14.184], [0.893, 2.974, 14.104], [-1.517, 1.96, 14.149], [3.046, 1.797, 15.872], [-3.121, 1.655, 16.344], [-0.071, 1.807, 17.002], [-2.504, 3.273, 18.419], [2.449, 3.289, 18.688], [-0.031, 4.362, 18.535]]}}], "notes_on_the_results": {"notes": ["the search could add or remove atoms at the chemical potentials given, as if from a reservoir, and the interface energy includes what that gained; had the two crystals been their only source, with pure elements left over, the same cells would give 1.87 J/m², or less if those elements reacted in turn"]}, "run_times": ["structure search with the learned potential PET-MAD (71 atoms): 429 s on 16 vCPUs (AMD EPYC).", "r²SCAN relaxation in our DFT code (71 atoms): 271 s on 16 vCPUs (Intel Xeon).", "r²SCAN single point in our DFT code (71 atoms): 223 s on 16 vCPUs (Intel Xeon)."]}